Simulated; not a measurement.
{"formula": "ScGeSbO6", "space_group": "P4_2nm", "property": "point defect", "of": {"defect": "N on O's site", "site": ["O", "4c", 0.184, 0.184, 0.4934]}, "method": {"name": "HSE06 supercell at one k-point, with the atoms held where r²SCAN left them after a search in PBEsol, and corrected for its size", "program": "VASP 6.6.1, with our DFT code for the band gap and the permittivities, and pydefect 0.10.1 for the correction"}, "notes": ["Only the nearest neighbours are listed, so longer bonds may be left out.", "The remaining notes are on the crystal's structure and ground state.", "The gap in r²SCAN is typically 20 to 30% too narrow, by our tests."], "caution": "Some of these results are doubtful; see the notes after them.", "structure": {"cell": {"a": 4.631, "c": 9.16}, "sites": [["Sc", "2a", 0, 0, 0], ["Ge", "2a", 0, 0, 0.332], ["Sb", "2a", 0, 0, 0.6668], ["O", "4c", 0.184, 0.184, 0.4934], ["O", "4c", 0.1955, 0.1955, 0.1784], ["O", "4c", 0.2069, 0.2069, 0.8257]], "relaxed_in": "r²SCAN", "starting_structure": "a calculated one from the Alexandria database"}, "values": {"host_band_gap_eV": 3.79, "stable_charges": [0, -1], "transition_levels": [{"charges": "0/-1", "above_valence_band_eV": 2.09, "below_conduction_band_eV": 1.7}]}, "ground_state": {"method": "r²SCAN", "program": "our DFT code", "energy_above_hull_meV_per_atom": 48, "magnetic_order": "none"}, "notes_on_the_results": {"notes": ["Charges from +1 to −1 were calculated, in a supercell of 90 atoms whose images lie 10.3 Å apart. There, at one mean-value k-point, away from Γ, VASP relaxed eleven defect structures with PBEsol, and then, with r²SCAN, the best at each charge that the defect held. A relaxation stops, often at its first step in the second functional, once it is predicted to gain under 4 meV more in the first or 8 meV in the second, and that gain is counted. One that runs out of steps may have up to 50 meV left. The size correction (after Kumagai and Oba) uses a static permittivity of 12.4 to 14.9 by axis. Of three sites it is on the one that is lowest at a charge of −1, by 0.00 and 0.04 eV in PBEsol. Its other charges were started only there, and on another site its levels may differ.", "VASP then ran HSE06 on two of the defect's structures and on the perfect cell, with the atoms held. Those are the states that were stable in r²SCAN or might become so, and the hybrid hasn't tested any other charge. The valence-band top is the perfect cell's highest level, moved by r²SCAN's step from its k-point to the true top, and the gap of 3.8 eV is HSE06's by our DFT code. These values leave out spin–orbit coupling, which hardly changes the ground state's gap.", "As the Fermi level rises through the gap, the defect's charge goes from 0 to −1. (0/−1) lies 2.09 eV above the valence-band top and 1.70 eV below the conduction-band bottom. No positive state was found to be stable in the gap.", "Counting from the valence-band top, the study from r²SCAN's energies, in the same gap, has (0/−1) at 2.15 eV.", "At a charge of −1, it has 1 Ge at 1.85 Å, 1 Sb at 1.96 Å and 1 Sc at 2.02 Å, where O had 1 Ge at 1.91 Å, 1 Sb at 1.99 Å and 1 Sc at 2.07 Å. At a charge of 0, with one unpaired electron and 80% of the atoms' spin on one N, it has 1 Ge at 1.93 Å, 1 Sb at 2.06 Å and 1 Sc at 2.14 Å, where O had 1 Ge at 1.91 Å, 1 Sb at 1.99 Å and 1 Sc at 2.07 Å.", "HSE06 often makes so wide a gap too narrow, by a few tenths of an eV or, in the widest, by over 2 eV, so levels may lie further from one edge or both than is given, and one just inside the true gap may be missed.", "The remaining notes are on the crystal's structure and ground state.", "The crystal lies 48 meV per atom above another structure of this formula, one from our own calculations in space group P321."], "on_the_method": {"known_error": "Only two deep acceptors' levels were checked, which were 0.06 and 0.13 eV deeper than measured."}}, "run_times": {"this_property": ["Our DFT code, r²SCAN single point (18 atoms, 75 k-points): 6 s on 4 vCPUs (AMD EPYC).", "Our DFT code, HSE06 single point (18 atoms, 75 k-points): 30 s on 16 vCPUs (AMD EPYC).", "Our DFT code, r²SCAN single point with band energies (18 atoms, 128 k-points, bands at 4 k-points): 9 s on 4 vCPUs (AMD EPYC).", "Our DFT code, r²SCAN DFPT Γ-point phonons, permittivity and Born charges with their ground state (18 atoms, 64 k-points, further k-points of its own for the field's response): 41 s on 16 vCPUs (AMD EPYC).", "pydefect, finite-size charge corrections, 11 runs: 2 to 3 s each on 4 vCPUs, summing to 23 s.", "Its runs, timed or not, include those on the perfect crystal, and the semilocal search for the defect's structures."]}}